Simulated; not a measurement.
{"formula": "TaNbSi4", "space_group": "C2/m", "property": "plasma frequency and Fermi velocity", "method": {"name": "r²SCAN", "program": "The DFT code and BoltzTraP2 26.3.1", "known_error": "In our tests on 28 metals, its plasma frequencies missed the measured ones by 13% in the median and were mostly too high, most of all in the magnets Fe and FeSn, at 1.7 and 2.6 times the measured."}, "notes": ["BoltzTraP2 interpolated the bands from 614 irreducible k-points. The sums over the Fermi surface are at 300 K, without spin–orbit coupling. The plasma frequency is Drude's, unscreened. All electrons are taken to have one mean free path λ, which isn't calculated. Correlations that make electrons heavier are left out."], "values": {"plasma_frequency_eV": 5.55, "rms_fermi_velocity_1e5_m_per_s": 8.03, "resistivity_times_mean_free_path_1e-16_ohm_m2": 13.3, "lowest_plasma_frequency_eV": 4.74, "highest_plasma_frequency_eV": 5.93, "resistivity_times_mean_free_path_along_best_axis_1e-16_ohm_m2": 11.8, "resistivity_times_mean_free_path_along_worst_axis_1e-16_ohm_m2": 16.4}, "structure": {"cell": {"a": 8.811, "b": 3.269, "c": 6.539, "beta": 111.78}, "sites": [["Ta", "2a", 0, 0, 0], ["Nb", "2c", 0, 0, 0.5], ["Si", "4i", 0.3313, 0, 0.1661], ["Si", "4i", 0.3315, 0, 0.6654]], "relaxed_in": "r²SCAN", "starting_structure": "a calculated one from the Alexandria database"}, "ground_state": {"method": "r²SCAN", "program": "dft", "energy_above_hull_meV_per_atom": 100, "magnetic_order": "none"}, "notes_on_the_results": {"notes": ["The plasma frequency is 5.93 eV along b, 5.90 along c and 4.74 normal to the bc plane, with a root mean square of 5.55. On their own k-mesh, these sums have 0.27 states per eV and atom at the Fermi level.", "The resistivity times λ is 11.8 × 10⁻¹⁶ Ω m² along b, 12.5 along c and 16.4 normal to the bc plane, with a harmonic mean of 13.3."]}, "run_times": {"this_property": ["r²SCAN single point with band energies (6 atoms, 480 k-points, bands at 256 k-points): 14 s on 4 vCPUs (AMD EPYC).", "r²SCAN single point with band energies, 2 runs (6 atoms, 480 k-points): 6 s (bands at 320 k-points) and 7 s (bands at 614 k-points) on 16 vCPUs (AMD EPYC).", "BoltzTraP2, band interpolation and Boltzmann transport, 2 runs (6 atoms, 4 bands): 6 s (614 irreducible k-points) and 7 s (256 irreducible k-points) on 4 vCPUs (AMD EPYC).", "Together these used 5.3 vCPU-minutes."]}}